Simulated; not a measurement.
{"material": "amorphous SiO₂/largely crystalline HfO₂ with an oxide layer of 50% Nb and 50% Ta", "family": "dipole layers between amorphous silica and largely crystalline hafnia", "design": {"dopant": "Nb", "codopant": "Ta", "share": 50}, "added_cations_1e14_per_cm2": {"Nb": 3.63, "Ta": 3.63}, "method": "Learned potentials made this structure. NEP89 quenched the two films, and PET-MAD relaxed them, and then, with every mass set to 25 u, melted the middle of the stack at 5000 K, held it at 3200 K for 4.5 ps, cooled it to 1400 K in 9 ps and then to 100 K, and relaxed it. r²SCAN at 500 eV (PAW, Γ point, dipole correction) then relaxed it for up to 12 steps, towards 0.12 eV/Å. Atoms tagged 0 stayed where the potentials put them, and those tagged 2 moved as one body. The undoped stacks' and crystalline oxides' values were calculated beforehand in the DFT code, with the same PAW files. A threshold shift is the vacuum step of a blank, which is the same stack with a layer of HfO₂, less this stack's.", "check_against_measurements": "This method missed its check: for six elements, differences between mean shifts were 0.32 V off, where 0.25 was allowed and predicting no change gives 0.44. That supports a large change's direction, and not its size. The other quantities are unchecked. No measured shift was compared for Nb.", "limits": "There is no silicon channel, gate metal or fixed charge, and the layer was put at the interface by hand. The potentials have no explicit long-range electrostatics. PET-MAD's energies favour large dipoles more than r²SCAN's do, so it probably exaggerates differences between layers. The slab's free faces can set its gap. The melt's height is fixed by an assumed volume for each oxide, which the added thickness mostly repeats.", "note": "This is one small glass. Its step scatters from glass to glass by 0.6 to 1.2 V, depending on the layer, so only the mean of many is a prediction. A state's shares are as the DFT code divides it among the atoms, and another division would give other shares.", "zero_of_the_shifts": "The blank only adds HfO₂ to HfO₂, which should shift nothing, yet its vacuum step lies 0.26 ± 0.05 V from that of the stack with no layer, for an unknown cause. So the zero of these shifts is unsure by about that much, and those from the blank were mostly more negative than the measured ones. This layer's mean shift is negative from the blank and positive from the stack with no layer, so the calculation doesn't show which way it moves a threshold.", "threshold_shift_of_all_cells_V": {"mean": -0.201, "standard_error": 0.067, "cells": 128, "mean_from_the_stack_with_no_layer": 0.063}, "r2SCAN": {"vacuum_step_hafnia_less_silica_eV": -0.579, "slab_gap_eV": 2.816, "highest_filled_state_shares": {"O": 0.95, "Si": 0.0, "Hf": 0.05, "Ta": 0.0, "Nb": 0.0}, "lowest_empty_state_shares": {"O": 0.32, "Si": 0.02, "Hf": 0.01, "Ta": 0.03, "Nb": 0.63}, "threshold_shift_V": -0.941, "largest_force_left_eV_per_angstrom": 0.127, "dopants": {"Nb": {"effective_coordination_number": 5.2, "oxygen_bond_angstrom": 1.95, "share_of_its_oxygens_on_Si": 0.15, "share_of_its_oxygens_on_Hf": 0.6}, "Ta": {"effective_coordination_number": 5.32, "oxygen_bond_angstrom": 1.96, "share_of_its_oxygens_on_Si": 0.26, "share_of_its_oxygens_on_Hf": 0.37}}, "Si_O_Si_bridges": 44, "oxygens_on_one_Si": 8, "O_O_bonds": 0}, "structure_from_the_learned_potentials": {"cell_angstrom": [10.5, 10.5, 30.0], "elements": "O Si O Si O O O Si O O Si Si O O Si Si O Si O Si O O O O O O Si O O Si Si O Si O O O O O O O O O Si O Si Si Si Si O O O O O O O O Si Si O O O O Si Si O O Si O O O O Si O O Hf O Hf O O O O O O O Hf Hf O Hf O O O O O O O O O O O Hf O Hf O O O Hf Hf O Hf O Hf O O O O Hf O O O O O Hf Hf Hf O Hf O Hf O O O O O Hf Hf O Hf Hf Hf O Hf O Hf O O O O O O O O Ta Ta O O O Nb O O Ta Ta O O Nb O Nb O O O O Nb O", "tags": "1001101011100111000101100011100111001000000110010111100010001011001111101211211111111112221221112222222121112221222121212221111122212112222111221111111111111111111111111111", "positions_angstrom": [[1.47, 1.294, 16.308], [8.084, 5.656, 6.692], [2.458, 1.23, 7.888], [1.341, 2.164, 11.01], [3.945, 5.906, 9.938], [4.621, 7.228, 5.597], [2.185, 3.113, 9.996], [8.967, 0.831, 7.276], [4.009, 7.873, 12.399], [5.685, 8.052, 10.393], [4.222, 5.008, 11.244], [7.81, 8.662, 6.893], [7.625, 8.585, 8.526], [8.406, 7.033, 10.757], [2.397, 8.02, 12.258], [6.592, 9.171, 9.656], [8.011, 5.58, 8.32], [2.859, 3.557, 5.859], [8.404, 7.239, 6.365], [8.229, 7.358, 12.376], [5.014, 1.647, 7.334], [8.958, 8.743, 12.756], [2.041, 2.099, 12.496], [6.356, 9.006, 6.261], [0.539, 3.223, 8.056], [4.599, 8.04, 8.06], [5.498, 2.229, 11.326], [0.438, 4.812, 12.052], [6.695, 7.762, 12.774], [5.016, 5.669, 6.011], [3.93, 6.607, 8.486], [7.377, 9.952, 10.861], [1.249, 7.4, 9.327], [10.285, 2.488, 11.203], [9.648, 1.973, 6.327], [4.716, 5.544, 7.589], [1.502, 0.747, 10.258], [10.43, 6.488, 9.044], [6.643, 5.344, 5.927], [5.637, 10.237, 8.85], [2.336, 6.854, 8.244], [2.965, 3.714, 7.47], [6.07, 1.26, 8.481], [8.908, 4.559, 10.491], [5.454, 7.379, 11.85], [10.417, 3.417, 6.538], [4.815, 8.59, 6.531], [8.632, 10.08, 11.903], [9.85, 0.458, 8.57], [9.945, 10.139, 11.008], [4.592, 0.949, 11.866], [6.505, 2.528, 12.513], [1.824, 7.438, 10.868], [3.967, 4.629, 5.264], [7.546, 1.38, 7.834], [0.984, 8.976, 9.136], [7.761, 2.191, 13.483], [3.644, 0.997, 6.746], [3.87, 9.921, 6.316], [9.304, 4.615, 6.307], [2.889, 5.166, 14.927], [1.226, 3.705, 5.555], [8.95, 5.949, 9.629], [9.66, 3.891, 11.754], [8.76, 9.914, 6.488], [3.258, 1.998, 5.499], [0.299, 10.312, 9.681], [0.275, 4.507, 14.572], [6.154, 2.041, 9.878], [8.773, 6.147, 13.256], [8.424, 0.82, 12.905], [2.073, 2.758, 8.422], [8.404, 5.19, 20.787], [3.313, 9.143, 22.914], [8.336, 3.696, 19.188], [8.541, 7.722, 20.88], [1.56, 8.029, 23.2], [1.636, 7.806, 21.014], [1.628, 2.513, 21.09], [5.698, 8.112, 16.728], [0.127, 9.709, 17.981], [8.859, 2.562, 20.771], [8.866, 2.148, 17.858], [2.208, 9.609, 12.604], [3.453, 1.085, 20.64], [3.383, 6.5, 20.606], [4.786, 10.331, 20.041], [10.311, 0.116, 24.303], [8.56, 4.214, 24.729], [5.059, 4.213, 24.736], [6.544, 2.68, 18.436], [8.562, 1.408, 24.678], [1.563, 9.468, 24.727], [4.838, 2.614, 20.977], [3.483, 7.872, 19.062], [3.559, 0.852, 14.759], [10.31, 9.144, 22.913], [8.559, 9.466, 24.729], [5.06, 6.656, 24.679], [3.312, 5.363, 24.305], [10.308, 1.366, 22.718], [3.313, 0.113, 24.305], [1.558, 6.657, 24.672], [3.27, 4.849, 18.962], [1.557, 1.409, 24.675], [10.376, 1.155, 20.652], [10.194, 6.208, 20.702], [8.987, 0.405, 16.149], [6.811, 0.114, 24.305], [3.313, 3.894, 22.914], [8.559, 2.778, 23.203], [0.533, 1.948, 18.876], [6.807, 3.894, 22.915], [3.312, 1.367, 22.723], [5.061, 9.464, 24.732], [1.567, 3.717, 19.396], [6.805, 6.617, 22.723], [7.341, 2.181, 15.028], [6.808, 9.145, 22.913], [1.544, 5.256, 20.764], [10.31, 6.616, 22.719], [8.559, 8.029, 23.203], [6.809, 5.362, 24.307], [7.25, 1.304, 16.945], [3.333, 2.217, 18.876], [8.494, 8.75, 19.018], [0.107, 7.352, 19.006], [1.714, 8.868, 19.18], [1.563, 4.215, 24.728], [3.312, 6.617, 22.721], [5.064, 1.407, 24.681], [4.85, 5.621, 17.118], [8.562, 6.655, 24.673], [5.093, 9.374, 18.334], [6.696, 6.45, 20.634], [10.312, 3.892, 22.914], [5.061, 8.026, 23.204], [1.562, 2.778, 23.201], [10.312, 5.363, 24.302], [1.706, 10.445, 20.416], [5.01, 3.707, 19.325], [9.293, 10.16, 20.162], [5.06, 2.776, 23.205], [6.809, 1.368, 22.721], [10.022, 6.744, 15.686], [5.164, 0.665, 16.983], [1.83, 6.664, 17.084], [6.768, 5.157, 18.835], [3.029, 10.136, 17.907], [7.236, 5.883, 15.585], [1.571, 7.231, 13.418], [1.602, 5.353, 13.512], [9.041, 5.328, 15.015], [5.509, 5.759, 11.867], [10.183, 4.748, 19.134], [3.638, 3.184, 16.617], [0.018, 6.022, 17.448], [6.515, 7.823, 19.092], [5.053, 5.201, 20.709], [6.582, 6.583, 17.218], [3.054, 5.124, 16.792], [7.199, 10.089, 18.141], [8.783, 3.468, 13.11], [3.362, 1.343, 16.905], [9.181, 4.629, 16.816], [10.379, 0.912, 17.241], [8.502, 7.052, 17.749], [2.989, 5.066, 12.262], [1.309, 4.325, 17.372], [5.028, 7.64, 21.195], [3.143, 0.678, 13.037], [4.526, 3.462, 11.076]]}, "structure_after_r2SCAN": {"cell_angstrom": [10.5, 10.5, 30.0], "elements": "O Si O Si O O O Si O O Si Si O O Si Si O Si O Si O O O O O O Si O O Si Si O Si O O O O O O O O O Si O Si Si Si Si O O O O O O O O Si Si O O O O Si Si O O Si O O O O Si O O Hf O Hf O O O O O O O Hf Hf O Hf O O O O O O O O O O O Hf O Hf O O O Hf Hf O Hf O Hf O O O O Hf O O O O O Hf Hf Hf O Hf O Hf O O O O O Hf Hf O Hf Hf Hf O Hf O Hf O O O O O O O O Ta Ta O O O Nb O O Ta Ta O O Nb O Nb O O O O Nb O", "tags": "1001101011100111000101100011100111001000000110010111100010001011001111101211211111111112221221112222222121112221222121212221111122212112222111221111111111111111111111111111", "positions_angstrom": [[1.937, 1.176, 16.022], [8.084, 5.656, 6.692], [2.458, 1.23, 7.888], [1.431, 2.134, 11.027], [3.962, 5.87, 9.916], [4.621, 7.228, 5.597], [2.223, 3.097, 9.987], [8.967, 0.831, 7.276], [4.067, 7.845, 12.381], [5.742, 8.001, 10.397], [4.184, 4.978, 11.24], [7.81, 8.662, 6.893], [7.625, 8.585, 8.526], [8.443, 6.952, 10.8], [2.447, 7.956, 12.248], [6.592, 9.16, 9.659], [8.011, 5.58, 8.32], [2.859, 3.557, 5.859], [8.404, 7.239, 6.365], [8.296, 7.27, 12.431], [5.014, 1.647, 7.334], [8.962, 8.705, 12.758], [2.181, 2.046, 12.479], [6.356, 9.006, 6.261], [0.539, 3.223, 8.056], [4.599, 8.04, 8.06], [5.506, 2.2, 11.284], [0.4, 5.001, 11.922], [6.746, 7.638, 12.8], [5.016, 5.669, 6.011], [3.93, 6.607, 8.486], [7.384, 9.936, 10.858], [1.252, 7.4, 9.33], [10.393, 2.508, 11.238], [9.648, 1.973, 6.327], [4.716, 5.544, 7.589], [1.52, 0.73, 10.25], [10.43, 6.488, 9.044], [6.643, 5.344, 5.927], [5.637, 10.237, 8.85], [2.336, 6.854, 8.244], [2.965, 3.714, 7.47], [6.07, 1.26, 8.481], [8.933, 4.475, 10.36], [5.502, 7.313, 11.855], [10.417, 3.417, 6.538], [4.815, 8.59, 6.531], [8.653, 10.025, 11.884], [9.85, 0.458, 8.57], [9.962, 10.1, 10.996], [4.628, 0.851, 11.647], [6.478, 2.426, 12.528], [1.88, 7.428, 10.834], [3.967, 4.629, 5.264], [7.546, 1.38, 7.834], [0.984, 8.976, 9.136], [7.834, 2.188, 13.369], [3.644, 0.997, 6.746], [3.87, 9.921, 6.316], [9.304, 4.615, 6.307], [3.047, 5.086, 14.727], [1.226, 3.705, 5.555], [8.967, 5.929, 9.618], [9.748, 3.939, 11.634], [8.76, 9.914, 6.488], [3.258, 1.998, 5.499], [0.31, 10.311, 9.675], [0.444, 3.887, 14.228], [6.195, 2.09, 9.844], [8.898, 6.08, 13.295], [8.479, 0.81, 12.842], [2.073, 2.758, 8.422], [8.883, 5.041, 20.476], [3.822, 8.997, 22.605], [8.808, 3.569, 18.892], [9.016, 7.576, 20.57], [2.07, 7.883, 22.89], [2.132, 7.65, 20.676], [2.124, 2.356, 20.776], [6.164, 7.986, 16.41], [0.583, 9.554, 17.608], [9.396, 2.434, 20.466], [9.334, 1.95, 17.667], [2.257, 9.565, 12.532], [3.936, 0.927, 20.346], [3.869, 6.366, 20.3], [5.277, 10.19, 19.72], [10.821, -0.03, 23.993], [9.069, 4.067, 24.419], [5.568, 4.067, 24.426], [7.018, 2.549, 18.199], [9.072, 1.262, 24.368], [2.073, 9.321, 24.417], [5.322, 2.462, 20.67], [3.977, 7.736, 18.739], [3.986, 0.7, 14.549], [10.82, 8.997, 22.604], [9.069, 9.319, 24.419], [5.57, 6.51, 24.369], [3.822, 5.217, 23.995], [10.817, 1.22, 22.408], [3.822, -0.034, 23.996], [2.067, 6.511, 24.362], [3.718, 4.706, 18.673], [2.066, 1.263, 24.365], [10.875, 1.007, 20.344], [10.682, 6.072, 20.41], [9.42, 0.382, 15.809], [7.321, -0.032, 23.995], [3.823, 3.747, 22.604], [9.069, 2.632, 22.893], [1.036, 1.79, 18.561], [7.316, 3.748, 22.606], [3.822, 1.22, 22.413], [5.571, 9.318, 24.422], [2.023, 3.571, 19.098], [7.315, 6.471, 22.413], [7.688, 2.328, 14.952], [7.318, 8.999, 22.603], [2.01, 5.099, 20.472], [10.82, 6.47, 22.409], [9.069, 7.883, 22.893], [7.319, 5.216, 23.997], [7.701, 1.168, 16.76], [3.806, 2.07, 18.589], [9.025, 8.584, 18.706], [0.487, 7.265, 18.732], [2.181, 8.71, 18.837], [2.073, 4.069, 24.419], [3.822, 6.47, 22.411], [5.574, 1.261, 24.371], [5.238, 5.545, 16.827], [9.072, 6.508, 24.363], [5.554, 9.229, 18.026], [7.178, 6.306, 20.337], [10.821, 3.745, 22.604], [5.57, 7.88, 22.894], [2.072, 2.632, 22.892], [10.821, 5.217, 23.992], [2.203, 10.286, 20.067], [5.462, 3.561, 19.042], [9.803, 10.005, 19.819], [5.569, 2.63, 22.896], [7.319, 1.222, 22.411], [10.657, 6.095, 15.203], [5.631, 0.541, 16.714], [2.186, 6.552, 16.93], [7.224, 5.031, 18.53], [3.492, 9.986, 17.583], [7.548, 5.512, 15.403], [1.635, 7.192, 13.399], [1.562, 5.278, 13.513], [9.242, 4.797, 14.777], [5.489, 5.696, 11.863], [10.658, 4.648, 18.825], [4.086, 3.08, 16.35], [0.377, 5.884, 17.148], [7.044, 7.642, 18.746], [5.527, 5.056, 20.404], [6.978, 6.429, 16.947], [3.434, 4.996, 16.542], [7.686, 9.926, 17.844], [8.761, 3.524, 12.945], [3.817, 1.224, 16.639], [9.516, 4.388, 16.632], [10.83, 0.781, 16.928], [9.042, 6.915, 17.273], [2.9, 5.04, 12.181], [1.726, 4.153, 17.062], [5.529, 7.498, 20.864], [3.274, 0.58, 12.917], [4.52, 3.427, 11.109]]}, "run_times": ["melt and quench of 2 cells with the learned potential PET-MAD, 64 runs (172 atoms): 2,566 to 5,999 s each on 4 vCPUs (AMD EPYC, Intel Xeon).", "r²SCAN relaxation, 128 runs (172 atoms): 135 to 1,030 s each on 16 vCPUs (AMD EPYC, Intel Xeon).", "HSE06 single point, 4 runs (172 atoms): 442 to 1,088 s each on 16 vCPUs (AMD EPYC, Intel Xeon)."]}